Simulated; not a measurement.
{"formula": "BaSn4(PO4)6", "space_group": "R-3", "property": "spin–orbit splittings at the band edges", "method": {"name": "r²SCAN with spin–orbit coupling", "program": "dft", "known_error": "In our tests on 11 semiconductors with no atom heavier than tellurium, r²SCAN's split-off energies were typically 5% under the measured ones (in Carrier and Wei, arXiv:cond-mat/0403409), while its gaps are usually too narrow, and its spin splittings have had only one test against measurement (Sakano et al., arXiv:1205.3005)."}, "notes": ["The bands, and so the gap, were made self-consistent with spin–orbit coupling, with no atom moved.", "The crystal has an inversion, which with time reversal keeps every level twofold, so no band's spins are split.", "Coordinates of k are in the reciprocal axes of the conventional cell.", "The remaining notes are on the crystal's structure and ground state.", "The gap in r²SCAN is typically 20 to 30% too narrow, by our tests."], "values": {"r²SCAN_gap_without_the_coupling_eV": 4.55, "r²SCAN_gap_with_the_coupling_eV": 4.55, "valence_top_at": "near k = (0, 0, 0.5)", "conduction_bottom_at": "Γ", "valence_spin_splitting_meV": 0, "valence_spin_splitting_coefficient_α_eV_Å": 0, "conduction_spin_splitting_meV": 0, "conduction_spin_splitting_coefficient_α_eV_Å": 0}, "structure": {"cell": {"a": 8.311, "c": 23.826}, "sites": [["Ba", "3a", 0, 0, 0], ["Sn", "6c", 0, 0, 0.1493], ["Sn", "6c", 0, 0, 0.3469], ["P", "18f", 0.002, 0.2904, 0.2506], ["O", "18f", 0.0224, 0.2112, 0.1953], ["O", "18f", 0.035, 0.8319, 0.0925], ["O", "18f", 0.0827, 0.859, 0.397], ["O", "18f", 0.0913, 0.8575, 0.7026]], "relaxed_in": "r²SCAN", "starting_structure": "a guess, made by putting other elements into another crystal's structure, and relaxing or resizing it with learned potentials"}, "ground_state": {"method": "r²SCAN", "program": "dft", "energy_above_hull_meV_per_atom": 0, "magnetic_order": "none"}, "notes_on_the_results": {"notes": ["Without the coupling, neither edge is a threefold level that lies clear of the other bands, so no split-off energy is given."]}, "run_times": {"this_property": ["r²SCAN+SOC single point with band energies (35 atoms, 25 k-points, with a search for the band edges over many further k-points): 26 s on 16 vCPUs (AMD EPYC)."]}}